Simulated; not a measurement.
{"formula": "CdSnSbP", "space_group": "I2_12_12_1", "property": "second-order optical susceptibility", "method": {"name": "r²SCAN perturbation theory to third order, for the electrons at low frequency with the ions held, on the structure from r²SCAN+rVV10", "program": "The DFT code, with our own scripts for the figures over directions", "known_error": "The error of these figures isn't known, since our tests against measurement counted no such run."}, "notes": ["The response has local fields but no excitons, and keeps r²SCAN's own gap, which is about 0.1 eV on its k-mesh, though a mesh can miss the band edges.", "A direction in square brackets is a lattice vector's."], "caution": "Some of these results are doubtful; see the notes after them.", "values": {"powder_d_pm_per_V": null, "largest_d_with_pump_and_harmonic_polarised_alike_pm_per_V": null}, "structure": {"cell": {"a": 6.127, "b": 6.264, "c": 12.297}, "sites": [["Cd", "4c", 0, 0.25, 0.1033], ["Sn", "4c", 0, 0.25, 0.6175], ["Sb", "4a", 0.2352, 0, 0.25], ["P", "4b", 0.25, 0.5161, 0]], "relaxed_in": "r²SCAN+rVV10", "starting_structure": "a calculated one from the Open Quantum Materials Database"}, "ground_state": {"method": "r²SCAN+rVV10", "program": "dft", "energy_above_hull_meV_per_atom": 44, "magnetic_order": "none"}, "notes_on_the_results": {"notes": ["This run failed a check, so its figures are only in these notes, as calculated, and aren't given as values. In r²SCAN+rVV10 the gap is only 0.08 eV, which is too small for us to rely on a response of third order. In r²SCAN+rVV10 the least direct gap is only 0.08 eV, which is too small for us to rely on a response of third order. The program's own bound on the numerical error of its third-order response, in r²SCAN, stayed over a quarter of the largest entry on the meshes that were tried.", "d = χ⁽²⁾/2 in pm/V, with x, y and z along a, b and c: d₁₄ = −990, and symmetry gives the rest.", "Kurtz and Perry's root mean square over orientations, as for a powder, is 837 pm/V. With the pump and its harmonic polarised alike, d reaches 1143 pm/V, along [221].", "The electrons' refractive index at low frequency is 4.125 for light polarised along a, 3.959 along b and 3.971 along c. Miller's ratio, the powder's d over the cube of the mean susceptibility of 15.2, is 0.241 pm/V.", "The k-points, the basis and the real-space grids leave an error of up to about 44% of the largest entry of χ⁽²⁾. That is the program's own bound, whose part from the k-points was 2 to 25 times the true error in our tests.", "Spin–orbit coupling, which this response leaves out, closes the crystal's calculated gap, and if it closes the real one these values don't hold.", "The remaining notes are on the crystal's structure and ground state.", "In r²SCAN+rVV10, a gap as narrow as this crystal's is often half the real one, or less."]}, "run_times": {"this_property": ["r²SCAN DFPT Raman tensors and χ⁽²⁾ with their ground state, 2 runs (8 atoms, 1,200-point k-mesh for the field's response in a reduced basis): 54 min (5×5×5 k-mesh) and 64 min (4×4×4 k-mesh) on 32 vCPUs (AMD EPYC)."]}}